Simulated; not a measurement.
{"formula": "La2Mn2Si2C", "space_group": "C2/m", "property": "magnetic ground state among collinear orders", "method": {"name": "r²SCAN", "program": "dft", "known_error": "On metals of V to Ni other than oxides and halides in our tests, it told rightly whether a magnet has a net moment or is an antiferromagnet in 82 of 96, made strong magnets' net moments 14% too large on average, and gave moments to 13 of 22 that have no magnetic order. Its competing phases and elements may have used any of our builds. Put on one zero, their energies agreed within 0.13 meV per atom in nine of ten, but about one magnetic run in fifty ended in another state."}, "notes": ["The moments are spins alone, and a site's is that within a sphere whose radius is about 0.4 of its atom's shortest bond.", "Plain r²SCAN's moments in the antiferromagnetic metals that we tested were about right where the measured ones are large, but 1 to 2 μB too high where those are about 2 μB or less. Plain r²SCAN also gives moments, small or large, to many metals that have no magnetic order."], "caution": "Some of these results are doubtful; see the notes after them.", "values": {"magnetic_order": "antiferromagnetic", "kind_of_order_is_decided_in_this_method": true, "net_moment_μB_per_formula_unit": 0.0, "site_moments_μB": {"Mn": [2.44, -2.44], "C": [0.27, -0.27]}, "list_of_orders": [{"order": "the ground state's order (spins opposed in all of the Mn–Mn pairs at 2.90 Å, none at 3.76 Å, 2/3 at 5.90 Å and all at 5.92 Å)", "energy_meV_per_magnetic_atom": -115}, {"order": "spins opposed in all of the Mn–Mn pairs at 2.90 Å, none at 3.76 Å, 1/3 at 5.90 Å and all at 5.92 Å", "energy_meV_per_magnetic_atom": -78}, {"order": "spins opposed in all of the Mn–Mn pairs at 2.90 Å, all at 3.76 Å, none at 5.90 Å and none at 5.92 Å", "energy_meV_per_magnetic_atom": -73}, {"order": "spins opposed in all of the Mn–Mn pairs at 2.90 Å, all at 3.76 Å, all at 5.90 Å and none at 5.92 Å", "energy_meV_per_magnetic_atom": -71}, {"order": "parallel spins", "energy_meV_per_magnetic_atom": 0}]}, "structure": {"cell": {"a": 11.257, "b": 4.09, "c": 7.233, "beta": 126.89}, "sites": [["La", "4i", 0.4393, 0, 0.6982], ["Mn", "4i", 0.1923, 0, 0.081], ["Si", "4i", 0.171, 0, 0.724], ["C", "2a", 0, 0, 0]], "relaxed_in": "r²SCAN", "starting_structure": "a calculated one, made by putting other elements into a structure from the Materials Project or the Crystallography Open Database and relaxing it with the learned potential PET-OMat"}, "ground_state": {"method": "r²SCAN", "program": "dft", "energy_above_hull_meV_per_atom": 30}, "notes_on_the_results": {"notes": ["By their coarse meshes of k-points, the list's energies can be several meV off.", "Spins are opposed in all of the Mn–Mn pairs at 3.01 Å and in none at 3.74 Å. The spins form alternating (010) layers, 2.0 Å apart.", "This is the lowest state found from 18 collinear starts. The list's distances and energies, per Mn, are from rougher runs with fewer k-points, on the structure relaxed from parallel spins. With the two compared states relaxed and with the full k-points, this state lies 143 meV per Mn below parallel spins. The list leaves out further states, from −21 up."]}}